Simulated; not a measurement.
{"material": "amorphous SiO₂/largely crystalline HfO₂ with an oxide layer of 75% La and 25% Tl", "family": "dipole layers between amorphous silica and largely crystalline hafnia", "design": {"dopant": "Tl", "codopant": "La", "share": 75}, "added_cations_1e14_per_cm2": {"La": 5.44, "Tl": 1.81}, "method": "Learned potentials made this structure. NEP89 quenched the two films, and PET-MAD relaxed them, and then, with every mass set to 25 u, melted the middle of the stack at 5000 K, held it at 3200 K for 4.5 ps, cooled it to 1400 K in 9 ps and then to 100 K, and relaxed it. r²SCAN at 500 eV (PAW, Γ point, dipole correction) then relaxed it for up to 12 steps, towards 0.12 eV/Å. Atoms tagged 0 stayed where the potentials put them, and those tagged 2 moved as one body. The undoped stacks' and crystalline oxides' values were calculated beforehand in the DFT code, with the same PAW files. A threshold shift is the vacuum step of a blank, which is the same stack with a layer of HfO₂, less this stack's.", "check_against_measurements": "This method missed its check: for six elements, differences between mean shifts were 0.32 V off, where 0.25 was allowed and predicting no change gives 0.44. That supports a large change's direction, and not its size. The other quantities are unchecked. No measured shift was compared for Tl.", "limits": "There is no silicon channel, gate metal or fixed charge, and the layer was put at the interface by hand. The potentials have no explicit long-range electrostatics. PET-MAD's energies favour large dipoles more than r²SCAN's do, so it probably exaggerates differences between layers. The slab's free faces can set its gap. The melt's height is fixed by an assumed volume for each oxide, which the added thickness mostly repeats.", "note": "This is one small glass. Its step scatters from glass to glass by 0.6 to 1.2 V, depending on the layer, so only the mean of many is a prediction. A state's shares are as the DFT code divides it among the atoms, and another division would give other shares.", "zero_of_the_shifts": "The blank only adds HfO₂ to HfO₂, which should shift nothing, yet its vacuum step lies 0.26 ± 0.05 V from that of the stack with no layer, for an unknown cause. So the zero of these shifts is unsure by about that much, and those from the blank were mostly more negative than the measured ones.", "threshold_shift_of_all_cells_V": {"mean": -0.825, "standard_error": 0.069, "cells": 127, "mean_from_the_stack_with_no_layer": -0.556}, "r2SCAN": {"vacuum_step_hafnia_less_silica_eV": -1.321, "slab_gap_eV": 3.91, "highest_filled_state_shares": {"O": 0.63, "Si": 0.01, "Hf": 0.02, "La": 0.04, "Tl": 0.3}, "lowest_empty_state_shares": {"O": 0.39, "Si": 0.0, "Hf": 0.59, "La": 0.02, "Tl": 0.0}, "threshold_shift_V": -0.678, "largest_force_left_eV_per_angstrom": 0.049, "dopants": {"La": {"effective_coordination_number": 4.71, "oxygen_bond_angstrom": 2.367, "share_of_its_oxygens_on_Si": 0.33, "share_of_its_oxygens_on_Hf": 0.71}, "Tl": {"effective_coordination_number": 3.61, "oxygen_bond_angstrom": 2.622, "share_of_its_oxygens_on_Si": 0.38, "share_of_its_oxygens_on_Hf": 0.62}}, "Si_O_Si_bridges": 44, "oxygens_on_one_Si": 8, "O_O_bonds": 0}, "HSE06_on_that_structure": {"vacuum_step_hafnia_less_silica_eV": -1.439, "slab_gap_eV": 4.591}, "structure_from_the_learned_potentials": {"cell_angstrom": [10.5, 10.5, 29.0], "elements": "O O O O Si O O Si O O O Si O O Si O O Si O O O O O O O O O O Si O Si O Si O O Si O Si O O O O Si O Si O O Si O O Si Si Si O O Si O O O O O Si Si O Si Si O Si Si Si O O O O O O O O O O O Hf Hf O Hf Hf O O O O O O O O O O O O O Hf O Hf O Hf O O O Hf O O O O Hf O O O O O Hf O Hf O Hf Hf Hf Hf Hf Hf Hf Hf O O O Hf Hf O O Hf O O O Hf O Hf O La O O O Tl O La O O O Tl La La O O La La", "tags": "101111010100111100110011010010011000100010010101010101110000000101001001112111112221212111222121222222121211122211112212112111112122122222221112111111111111111111", "positions_angstrom": [[1.226, 1.828, 9.844], [8.316, 8.392, 5.274], [3.732, 3.972, 11.421], [7.076, 0.099, 12.724], [1.184, 1.566, 11.45], [9.065, 4.542, 12.504], [6.318, 6.711, 5.095], [4.023, 2.346, 11.354], [1.421, 1.264, 5.349], [6.482, 0.642, 10.145], [6.534, 1.057, 5.774], [5.37, 5.598, 5.787], [4.588, 9.323, 10.141], [4.471, 5.102, 9.318], [3.322, 7.367, 18.22], [0.16, 2.668, 12.022], [9.181, 1.003, 5.415], [1.27, 0.757, 8.646], [5.73, 5.494, 17.6], [8.039, 2.268, 11.548], [0.269, 9.429, 5.55], [5.67, 9.144, 5.582], [8.074, 7.41, 12.164], [3.248, 7.417, 8.957], [2.613, 5.385, 7.39], [6.146, 4.993, 11.529], [7.86, 4.992, 7.951], [8.038, 2.604, 7.132], [4.724, 5.224, 10.909], [3.978, 0.631, 5.55], [2.709, 4.539, 6.006], [9.116, 6.259, 9.828], [3.647, 8.03, 10.411], [3.137, 3.019, 6.303], [5.168, 0.045, 7.847], [8.206, 8.943, 8.174], [1.172, 9.795, 9.357], [0.126, 0.5, 5.932], [1.202, 4.577, 5.413], [2.591, 0.856, 7.719], [0.74, 0.055, 11.812], [9.595, 8.329, 7.595], [6.825, 8.054, 5.856], [4.214, 6.762, 11.295], [2.78, 1.459, 6.218], [4.082, 1.483, 9.958], [8.992, 4.563, 5.612], [8.843, 7.57, 10.751], [10.44, 6.802, 5.621], [5.421, 2.054, 12.108], [10.389, 5.257, 6.094], [0.986, 9.238, 10.87], [3.793, 6.082, 8.23], [10.32, 8.192, 11.118], [9.435, 3.732, 9.868], [6.795, 1.23, 11.649], [3.939, 5.173, 5.118], [8.042, 10.459, 7.608], [7.034, 8.044, 7.485], [0.086, 0.824, 7.545], [4.993, 6.322, 7.187], [9.786, 8.22, 5.98], [7.77, 4.099, 6.601], [8.162, 8.725, 9.772], [9.235, 4.966, 8.82], [5.069, 0.236, 9.462], [6.305, 4.276, 5.943], [5.329, 0.082, 6.224], [9.234, 3.36, 11.455], [7.97, 1.132, 6.496], [10.423, 5.112, 7.729], [2.379, 8.528, 11.278], [4.301, 3.502, 20.187], [2.754, 7.618, 16.741], [5.807, 7.077, 23.851], [7.165, 6.679, 19.533], [3.293, 1.339, 17.564], [0.096, 5.427, 18.258], [4.696, 0.398, 20.2], [9.716, 10.449, 20.273], [8.569, 1.826, 22.089], [1.849, 8.823, 23.477], [4.436, 0.074, 22.378], [10.408, 0.949, 17.673], [9.683, 3.576, 22.378], [8.776, 5.31, 19.557], [5.848, 5.32, 21.895], [9.569, 3.177, 16.019], [1.709, 0.18, 19.742], [7.278, 8.467, 17.655], [8.249, 7.072, 23.903], [2.997, 0.074, 23.902], [3.32, 5.324, 22.09], [2.149, 7.692, 19.329], [0.556, 7.076, 23.849], [8.238, 4.902, 17.63], [5.807, 3.573, 23.853], [0.599, 8.822, 21.892], [2.997, 3.573, 23.905], [1.849, 5.323, 23.477], [8.248, 0.073, 23.901], [7.101, 8.822, 23.478], [2.13, 3.035, 15.56], [1.849, 1.821, 23.477], [9.882, 7.02, 20.286], [0.597, 5.324, 21.891], [9.85, 3.679, 20.285], [6.154, 8.518, 19.6], [10.18, 8.783, 18.02], [3.32, 1.825, 22.089], [8.571, 8.823, 22.088], [8.569, 5.325, 22.087], [3.16, 1.497, 19.547], [7.099, 3.977, 19.963], [7.54, 0.85, 16.371], [1.583, 2.793, 19.066], [8.248, 3.575, 23.905], [5.847, 1.816, 21.895], [5.481, 5.24, 19.636], [0.597, 1.815, 21.893], [7.17, 6.641, 16.837], [6.343, 7.124, 15.055], [7.1, 1.822, 23.479], [0.562, 8.844, 19.777], [8.575, 10.164, 17.608], [10.054, 5.036, 16.388], [1.531, 1.428, 16.573], [7.702, 2.763, 16.801], [4.434, 3.575, 22.381], [6.566, 1.868, 19.727], [2.997, 7.073, 23.903], [5.848, 8.821, 21.895], [5.882, 2.479, 17.994], [9.686, 0.074, 22.376], [7.1, 5.323, 23.479], [3.32, 8.824, 22.088], [0.557, 3.576, 23.847], [4.435, 7.076, 22.378], [5.807, 0.075, 23.851], [0.556, 0.074, 23.849], [4.761, 7.02, 20.355], [10.371, 1.741, 19.57], [9.128, 9.394, 15.693], [9.686, 7.074, 22.376], [6.59, 3.744, 15.462], [1.705, 5.055, 19.814], [8.81, 6.418, 15.615], [1.685, 10.358, 15.533], [4.622, 8.4, 18.299], [4.8, 10.142, 16.404], [0.93, 5.768, 15.13], [1.911, 4.309, 13.719], [2.644, 1.865, 12.13], [3.508, 5.718, 18.468], [7.071, 10.34, 19.304], [3.909, 7.395, 14.413], [4.391, 3.934, 16.424], [0.659, 8.312, 15.914], [8.411, 1.934, 18.763], [3.912, 4.974, 14.453], [7.155, 5.209, 13.52], [7.701, 8.942, 14.033]]}, "structure_after_r2SCAN": {"cell_angstrom": [10.5, 10.5, 29.0], "elements": "O O O O Si O O Si O O O Si O O Si O O Si O O O O O O O O O O Si O Si O Si O O Si O Si O O O O Si O Si O O Si O O Si Si Si O O Si O O O O O Si Si O Si Si O Si Si Si O O O O O O O O O O O Hf Hf O Hf Hf O O O O O O O O O O O O O Hf O Hf O Hf O O O Hf O O O O Hf O O O O O Hf O Hf O Hf Hf Hf Hf Hf Hf Hf Hf O O O Hf Hf O O Hf O O O Hf O Hf O La O O O Tl O La O O O Tl La La O O La La", "tags": "101111010100111100110011010010011000100010010101010101110000000101001001112111112221212111222121222222121211122211112212112111112122122222221112111111111111111111", "positions_angstrom": [[1.242, 1.822, 9.841], [8.316, 8.392, 5.274], [3.87, 3.945, 11.346], [7.159, 0.08, 12.63], [1.222, 1.575, 11.449], [9.151, 4.622, 12.397], [6.318, 6.711, 5.095], [4.09, 2.308, 11.319], [1.421, 1.264, 5.349], [6.537, 0.685, 10.089], [6.534, 1.057, 5.774], [5.37, 5.598, 5.787], [4.674, 9.304, 10.15], [4.447, 5.029, 9.236], [3.822, 7.532, 17.778], [0.186, 2.657, 12.008], [9.181, 1.003, 5.415], [1.27, 0.757, 8.646], [6.215, 5.523, 17.209], [8.076, 2.304, 11.523], [0.269, 9.429, 5.55], [5.67, 9.144, 5.582], [8.112, 7.452, 12.107], [3.284, 7.426, 8.949], [2.613, 5.385, 7.39], [6.329, 4.937, 11.216], [7.86, 4.992, 7.951], [8.038, 2.604, 7.132], [4.856, 5.18, 10.777], [3.978, 0.631, 5.55], [2.709, 4.539, 6.006], [9.151, 6.283, 9.793], [3.733, 8.011, 10.396], [3.137, 3.019, 6.303], [5.168, 0.045, 7.847], [8.206, 8.943, 8.174], [1.215, 9.784, 9.339], [0.126, 0.5, 5.932], [1.202, 4.577, 5.413], [2.591, 0.856, 7.719], [0.847, 0.039, 11.801], [9.595, 8.329, 7.595], [6.825, 8.054, 5.856], [4.336, 6.71, 11.207], [2.78, 1.459, 6.218], [4.102, 1.438, 9.94], [8.992, 4.563, 5.612], [8.897, 7.591, 10.716], [10.44, 6.802, 5.621], [5.46, 2.002, 12.099], [10.389, 5.257, 6.094], [1.064, 9.224, 10.847], [3.793, 6.082, 8.23], [10.382, 8.194, 11.106], [9.479, 3.725, 9.835], [6.862, 1.241, 11.606], [3.939, 5.173, 5.118], [8.042, 10.459, 7.608], [7.034, 8.044, 7.485], [0.086, 0.824, 7.545], [4.993, 6.322, 7.187], [9.786, 8.22, 5.98], [7.77, 4.099, 6.601], [8.203, 8.755, 9.766], [9.235, 4.966, 8.82], [5.123, 0.224, 9.457], [6.305, 4.276, 5.943], [5.329, 0.082, 6.224], [9.287, 3.379, 11.433], [7.97, 1.132, 6.496], [10.423, 5.112, 7.729], [2.444, 8.477, 11.26], [4.819, 3.654, 19.729], [3.169, 7.793, 16.339], [6.355, 7.236, 23.378], [7.68, 6.858, 18.95], [3.889, 1.561, 17.098], [0.553, 5.569, 17.761], [5.215, 0.488, 19.738], [10.275, 10.625, 19.795], [9.118, 1.985, 21.616], [2.398, 8.982, 23.004], [4.984, 0.233, 21.905], [10.948, 1.148, 17.208], [10.231, 3.735, 21.905], [9.295, 5.457, 19.093], [6.396, 5.48, 21.422], [9.969, 3.395, 15.488], [2.261, 0.369, 19.235], [7.779, 8.729, 17.194], [8.797, 7.231, 23.431], [3.545, 0.232, 23.429], [3.868, 5.483, 21.617], [2.703, 7.862, 18.934], [1.104, 7.235, 23.376], [8.688, 5.014, 17.19], [6.355, 3.732, 23.38], [1.147, 8.981, 21.42], [3.545, 3.732, 23.432], [2.397, 5.482, 23.004], [8.796, 0.232, 23.429], [7.65, 8.982, 23.006], [2.566, 3.24, 15.204], [2.398, 1.98, 23.005], [10.424, 7.164, 19.813], [1.146, 5.483, 21.418], [10.397, 3.84, 19.81], [6.642, 8.744, 19.118], [10.72, 8.964, 17.576], [3.868, 1.984, 21.616], [9.12, 8.982, 21.616], [9.117, 5.484, 21.614], [3.745, 1.678, 19.09], [7.645, 4.141, 19.543], [8.022, 0.965, 15.955], [2.155, 2.961, 18.584], [8.796, 3.734, 23.432], [6.396, 1.974, 21.423], [5.994, 5.38, 19.204], [1.145, 1.974, 21.42], [7.603, 6.814, 16.581], [6.623, 7.261, 14.878], [7.648, 1.981, 23.007], [1.108, 9.018, 19.307], [9.132, 10.372, 17.228], [10.415, 5.247, 15.908], [2.094, 1.582, 16.168], [8.18, 2.886, 16.335], [4.982, 3.734, 21.909], [7.156, 2.031, 19.301], [3.545, 7.232, 23.43], [6.396, 8.98, 21.422], [6.407, 2.608, 17.61], [10.234, 0.234, 21.903], [7.648, 5.482, 23.007], [3.868, 8.983, 21.615], [1.105, 3.734, 23.374], [4.983, 7.234, 21.906], [6.355, 0.234, 23.378], [1.104, 0.233, 23.376], [5.315, 7.19, 19.885], [10.948, 1.919, 19.104], [9.728, 9.68, 15.294], [10.234, 7.233, 21.903], [6.945, 3.765, 15.054], [2.185, 5.25, 19.315], [9.184, 6.727, 15.299], [2.354, 10.532, 15.13], [5.149, 8.523, 17.784], [5.196, 10.346, 15.839], [1.295, 6.034, 14.679], [2.337, 4.522, 13.384], [2.69, 1.917, 12.096], [3.995, 5.89, 18.002], [7.643, 10.515, 18.945], [4.316, 7.594, 14.079], [4.831, 4.005, 16.069], [1.157, 8.511, 15.389], [8.966, 2.085, 18.296], [4.412, 5.12, 14.068], [7.205, 5.379, 13.275], [8.024, 9.077, 14.001]]}, "run_times": ["melt and quench of 2 cells with the learned potential PET-MAD, 64 runs (162 atoms): 4,202 to 8,250 s each on 4 vCPUs (AMD EPYC).", "r²SCAN relaxation, 127 runs (162 atoms): 141 to 1,299 s each on 16 vCPUs (AMD EPYC, Intel Xeon).", "HSE06 single point, 4 runs (162 atoms): 503 to 770 s each on 16 vCPUs (AMD EPYC, Intel Xeon)."]}